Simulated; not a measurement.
{"formula": "MoS2", "space_group": "P6_3/mmc", "property": "point defect", "of": {"defect": "V on Mo's site"}, "method": {"name": "r²SCAN+rVV10 supercell at one k-point, searched from several starting structures in PBEsol, corrected for its size, and set against HSE06's band edges, with the energies of the states that are stable or nearly so from a larger supercell of 114 atoms", "program": "VASP 6.6.1, with our DFT code for the band edges and the permittivity, and pydefect 0.10.1 for the correction", "known_error": "Twenty-nine levels of Ti to Cu, nearly all in tetrahedral semiconductors, were 0.2 eV from measured ones on average, but both in gaps of over 3.5 eV were 0.8 too high; formation energies were 0.5 eV off for Schottky and Frenkel pairs, nearly all in halides, and a like calculation of neutral oxygen vacancies was 0.8 eV off; those tests had no larger supercell. This method failed a later check on 3d metals on a host atom's site, though it would have passed without the cases in Ge. It missed 8 of 35 measured levels, and we allowed at most a fifth. With each missed one put at a band edge, it was off by 19% of the gap on average, and a guess of mid-gap by 23%. That leaves out 10 more, which it hadn't been run for. Of the 19 in hosts other than Ge it missed 1, and was off by 10%, against that guess's 24%."}, "notes": ["Charges from +1 to −1 were calculated, in a supercell of 54 atoms whose images lie 9.5 Å apart. There, at one mean-value k-point, away from Γ, VASP relaxed 13 defect structures with PBEsol, and then, with r²SCAN+rVV10, the best at each charge that the defect held. A relaxation stops, often at its first step in the second functional, once it is predicted to gain under 4 meV more in the first or 8 meV in the second, and that gain is counted. One that runs out of steps may have up to 50 meV left. The size correction (after Kumagai and Oba) uses a static permittivity of 5.8 to 14.8 by axis.", "Where V has a partly filled d or f shell, its levels are less sure, since r²SCAN misplaces such a shell.", "Only the nearest neighbours are listed, so longer bonds may be left out."], "caution": "Some of these results are doubtful; see the notes after them.", "structure": {"cell": {"a": 3.173, "c": 12.435}, "sites": [["Mo", "2c", "1/3", "2/3", 0.25], ["S", "4f", "1/3", "2/3", 0.6249]], "relaxed_in": "r²SCAN+rVV10", "starting_structure": "a measured one from the Crystallography Open Database"}, "values": {"host_band_gap_eV": 1.47, "stable_charges": [0, -1], "transition_levels": [{"charges": "0/-1", "above_valence_band_eV": 0.09, "below_conduction_band_eV": 1.39, "kind": "shallow acceptor"}], "formation_energy_with_fermi_level_at_valence_band_top_eV": {"0": 0.39, "-1": 0.48}, "formation_energy_with_fermi_level_in_mid_gap_eV": -0.26, "growth_for_these_energies": {"favours_the_defect": "most", "chemical_potentials_from_elements_at_0_K_eV": {"V": -3.08, "Mo": -2.86}, "in_equilibrium_with": ["solid VS₄ from the Materials Project", "solid V₅S₈ from the Materials Project"]}}, "ground_state": {"method": "r²SCAN+rVV10", "program": "our DFT code", "energy_above_hull_meV_per_atom": 0, "magnetic_order": "none"}, "notes_on_the_results": {"notes": ["Aligned by the mean electrostatic potential, HSE06's valence-band top lies 0.28 eV below r²SCAN+rVV10's, and its conduction-band bottom 0.18 eV above r²SCAN+rVV10's, whose gap is 1.02 eV with the supercell's settings. Unless it is said below, a deep level stays put while those edges move, so its depth changes by that edge's shift.", "With r²SCAN+rVV10, VASP also relaxed the states that are stable or nearly so in a larger supercell, of 114 atoms whose images lie 13.8 Å apart, and corrected them likewise. That changed their energies by +0.01 eV at +1, 0.00 eV at 0 and −0.03 eV at −1. The results include those changes, while the structures and any other state's energy are the first cell's. Counting from the valence-band top, the first cell alone gave (0/−1) shallow, about 0.086 eV from the valence-band top by a hydrogen-like model.", "The level (0/−1) is shallow: no deeper state of its hole was found by a search that began in PBEsol, and a hydrogen-like model with a calculated band mass of 0.74 free-electron masses binds it by roughly 0.086 eV.", "At a charge of −1, it has 6 S at 2.35 Å, where Mo had 6 S at 2.40 Å.", "With the Fermi level at the valence-band top, the formation energy is 0.71 eV at a charge of +1. By these runs that charge is never stable, and in a larger cell the defect may not keep it.", "With the Fermi level less than 1.00 eV below the conduction-band bottom its energy is below zero, so it would form until it had pushed the Fermi level back.", "The remaining notes are on the crystal's structure and ground state.", "At its size, the gap in r²SCAN+rVV10 is typically 20 to 40% too narrow, by our tests, and can be under half the real one."]}, "run_times": {"this_property": ["Our DFT code, r²SCAN single point, 2 runs (6 atoms): 4 s (98 k-points) and 9 s (432 k-points) on 4 vCPUs (Intel Xeon).", "Our DFT code, r²SCAN single point with band energies, 4 runs (6 atoms): from 7 s (98 k-points, bands at 8 k-points) to 11 s (98 k-points, bands at 79 k-points) on 4 vCPUs (Intel Xeon), summing to 34 s.", "Our DFT code, HSE06 single point with band energies (6 atoms, 243 k-points, bands at 4 k-points): 47 s on 16 vCPUs (Intel Xeon).", "Our DFT code, r²SCAN DFPT Γ-point phonons, permittivity and Born charges with their ground state (6 atoms, 243 k-points, 243-point k-mesh for the density and further k-points of its own for the field's response): 12 s on 16 vCPUs (Intel Xeon).", "pydefect, finite-size charge corrections, 14 runs: 2 s each on 4 vCPUs (Intel Xeon), summing to 28 s.", "Its runs, timed or not, include those on the perfect crystal, and any on an element, but not those behind its hull of competing phases."]}}